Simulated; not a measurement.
{"formula": "Y2RhAgC", "space_group": "P4/mmm", "property": "plasma frequency and Fermi velocity", "method": {"name": "r²SCAN", "program": "The DFT code and BoltzTraP2 26.3.1", "known_error": "In our tests on 28 metals, its plasma frequencies missed the measured ones by 13% in the median and were mostly too high, most of all in the magnets Fe and FeSn, at 1.7 and 2.6 times the measured."}, "notes": ["BoltzTraP2 interpolated the bands from 3332 irreducible k-points. The sums over the Fermi surface are at 300 K, without spin–orbit coupling. The plasma frequency is Drude's, unscreened. All electrons are taken to have one mean free path λ, which isn't calculated. Correlations that make electrons heavier are left out."], "values": {"plasma_frequency_eV": 3.92, "rms_fermi_velocity_1e5_m_per_s": 6.26, "resistivity_times_mean_free_path_1e-16_ohm_m2": 20.6, "lowest_plasma_frequency_eV": 3.78, "highest_plasma_frequency_eV": 4.19, "resistivity_times_mean_free_path_along_best_axis_1e-16_ohm_m2": 17.6, "resistivity_times_mean_free_path_along_worst_axis_1e-16_ohm_m2": 22.5}, "structure": {"cell": {"a": 5.003, "c": 3.86}, "sites": [["Y", "2e", 0, 0.5, 0.5], ["Rh", "1a", 0, 0, 0], ["Ag", "1c", 0.5, 0.5, 0], ["C", "1b", 0, 0, 0.5]], "relaxed_in": "r²SCAN", "starting_structure": "a calculated one from the Alexandria database"}, "ground_state": {"method": "r²SCAN", "program": "dft", "energy_above_hull_meV_per_atom": 45, "magnetic_order": "none"}, "notes_on_the_results": {"notes": ["The plasma frequency is 3.78 eV in the ab plane and 4.19 along c, with a root mean square of 3.92. On their own k-mesh, these sums have 0.29 states per eV and atom at the Fermi level.", "The resistivity times λ is 22.5 × 10⁻¹⁶ Ω m² in the ab plane and 17.6 along c, with a harmonic mean of 20.6."]}, "run_times": {"this_property": ["r²SCAN single point with band energies, 6 runs (5 atoms, 448 k-points): from 10 s (bands at 90 k-points) to 18 s (bands at 320 k-points) on 4 vCPUs (AMD EPYC), summing to 87 s.", "r²SCAN single point with band energies, 4 runs (5 atoms, 448 k-points): from 8 s (bands at 495 k-points) to 12 s (bands at 1,666 k-points) on 16 vCPUs (AMD EPYC), summing to 40 s.", "BoltzTraP2, band interpolation and Boltzmann transport, 4 runs (5 atoms, 4 bands): from 5 s (90 irreducible k-points) to 13 s (1,296 irreducible k-points) on 4 vCPUs, summing to 33 s.", "BoltzTraP2, band interpolation and Boltzmann transport (5 atoms, 4 bands, 3,332 irreducible k-points): 54 s on 32 vCPUs (AMD EPYC).", "Together these used 47 vCPU-minutes."]}}